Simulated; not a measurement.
{"formula": "PbTiO3", "space_group": "P4mm", "property": "point defect", "of": {"defect": "interstitial Fe"}, "method": {"name": "HSE06 supercell at one k-point, with the atoms relaxed from where r²SCAN left them after a search in PBEsol, and corrected for its size, with r²SCAN's changes of energy in a larger supercell of 125 atoms", "program": "VASP 6.6.1, with our DFT code for the band gap and the permittivities, and pydefect 0.10.1 for the correction", "known_error": "Twelve levels of V to Ni in five semiconductors, none an oxide or halide, lay 0.2 eV too near the valence band on average and up to 0.75; those tests had no larger supercell and no relaxation in the hybrid. This method failed a later check on impurities of many sorts, though it would have passed without the cases in Ge. It missed 11 of 52 measured levels, and we allowed at most a fifth. With each missed one put at a band edge, it was off by 17% of the gap on average, and a guess of mid-gap by 24%. That leaves out 54 more, which it hadn't settled or hadn't been run for. Of the 33 in hosts other than Ge it missed 2, and was off by 9%, against that guess's 24%."}, "notes": ["Charges from +4 to 0 were calculated, in a supercell of 60 atoms whose images lie 9.7 Å apart. There, at one mean-value k-point, away from Γ, VASP relaxed 32 defect structures with PBEsol, and then, with r²SCAN, the best at each charge that the defect held. A relaxation stops, often at its first step in the second functional, once it is predicted to gain under 4 meV more in the first or 8 meV in the second, and that gain is counted. One that runs out of steps may have up to 50 meV left. The size correction (after Kumagai and Oba) uses a static permittivity of 17 to 52 by axis.", "Only its likeliest places were calculated, so a lower one may have been missed. Only the nearest neighbours are listed, so longer bonds may be left out.", "In such a compound of Pb and Ti, HSE06's gap may be too wide as well as too narrow, and the levels' depths err with it.", "The remaining notes are on the crystal's structure and ground state.", "The gap in r²SCAN is typically 20 to 30% too narrow, by our tests."], "caution": "Some of these results are doubtful; see the notes after them.", "values": {"host_band_gap_eV": 3.12, "stable_charges": [3, 2, 1, 0], "further_charges_may_be_stable": true, "transition_levels": [{"charges": "+3/+2", "above_valence_band_eV": 1.36, "below_conduction_band_eV": 1.76}, {"charges": "+2/+1", "above_valence_band_eV": 2.64, "below_conduction_band_eV": 0.48}, {"charges": "+1/0", "above_valence_band_eV": 3.04, "below_conduction_band_eV": 0.08}], "capture_of_a_carrier": {"charge_before": 3, "captures": "electron", "zero_phonon_line_eV": 1.76, "relaxation_energy_eV": 0.77, "mean_phonon_energy_meV": 72, "huang_rhys_factor": 10.7, "classical_barrier_to_nonradiative_capture_eV": 0.32, "emission_peak_if_radiative_eV": 0.99, "emission_width_at_300_K_eV": 0.59}}, "structure": {"cell": {"a": 3.842, "c": 4.486}, "sites": [["Pb", "1a", 0, 0, 0], ["Ti", "1b", 0.5, 0.5, 0.4515], ["O", "1b", 0.5, 0.5, 0.8397], ["O", "2c", 0.5, 0, 0.3486]], "relaxed_in": "r²SCAN", "starting_structure": "a measured one from the Crystallography Open Database"}, "ground_state": {"method": "r²SCAN", "program": "our DFT code", "energy_above_hull_meV_per_atom": 0, "magnetic_order": "none"}, "notes_on_the_results": {"notes": ["VASP then relaxed the perfect cell and five of the defect's structures in HSE06, on the same lattice. The perfect cell's atoms moved by up to 0.03 Å, which gained 0.11 eV, and the defect's structures were given the same moves beforehand. The valence-band top is the perfect cell's highest level, moved by r²SCAN's step from its k-point to the true top. The gap of 3.12 eV is HSE06's by our DFT code on r²SCAN's structure, plus the 0.06 eV by which relaxing widened it at the cell's k-point. These values leave out spin–orbit coupling, which narrows the ground state's gap by 0.02 eV.", "With r²SCAN, VASP also relaxed the states that are stable or nearly so in a larger supercell, of 125 atoms whose images lie 12.4 Å apart, and corrected them likewise. That changed their energies by −0.17 eV at +4, −0.17 eV at +3, −0.08 eV at +2, −0.02 eV at +1 and −0.03 eV at 0. HSE06 wasn't run in that cell, and its energies at those charges are given the same changes.", "As the Fermi level rises through the gap, the defect's charge goes from +3 to +2, then +1, then 0. (+3/+2) lies 1.36 eV above the valence-band top and 1.76 eV below the conduction-band bottom. (+2/+1) lies 2.64 eV above the valence-band top and 0.48 eV below the conduction-band bottom. (+1/0) lies 3.04 eV above the valence-band top and 0.08 eV below the conduction-band bottom. No negative state was found to be stable in the gap.", "Counting from the valence-band top, the study from r²SCAN's energies, in HSE06's gap of 3.06 eV on r²SCAN's structure, has (+4/+3) at 0.28 eV; (+3/+2) at 1.38 eV; (+2/+1) at 2.20 eV; (+1/0) at 2.57 eV.", "At a charge of +2, with two unpaired electrons and 95% of the atoms' spin on one Fe, it has 4 O at 1.88 Å, and one Pb atom has moved 1.0 Å away from it. At a charge of +1, with one unpaired electron and 82% of the atoms' spin on one Fe, it has 4 O at 1.90 to 1.96 Å, and one Pb atom has moved 0.8 Å away from it. At a charge of +3, with three unpaired electrons and 93% of the atoms' spin on one Fe, it has 4 O at 1.82 Å, and one Pb atom has moved 1.1 Å away from it. At a charge of 0, it has 4 O at 1.96 Å, and one Pb atom has moved 0.7 Å away from it.", "The defect's own relaxation in HSE06 gained 0.04 eV at +4, 0.05 eV at +3, 0.04 eV at +2, 0.03 eV at +1 and 0.05 eV at 0.", "At a charge of +3 the defect can capture an electron from the conduction-band bottom, which frees 1.76 eV. The atoms then move, by 2.2 amu^½ Å in mass-weighted distance, and give 0.77 eV to phonons, so the emission peaks at 0.99 eV. Of that relaxation, 0.30 eV is the correction for the cell's size, mostly for the ions' polarisation beyond it. The motion and its forces are only those within the cell. By the forces that set off that motion, the phonons' mean energy is 72 meV, and so the Huang–Rhys factor is 11. That makes the band 0.55 eV wide at half its height in the cold, and 0.59 eV at 300 K. The two states' parabolas cross 0.32 eV up, which is the classical barrier to capture without light. Any error in HSE06's gap passes into these energies. Stiff modes rule the phonons' mean energy, so the Huang–Rhys factor is a lower bound. This isn't the light of a transition within Fe's own d or f shells, which wasn't calculated. In our one test, HSE06 put the emission of C in GaN 0.6 eV too low.", "Where Fe has a partly filled d or f shell, its levels are less sure, since its starting structures and spins come from semilocal functionals, and a hybrid too can misplace such a shell. No run was made at a negative charge, since the search stops where PBEsol shows no level of the defect's own for more electrons, so such a state isn't ruled out.", "The functionals r²SCAN, HSE06 and DD-RSH-CAM agree that this defect can turn positive (a donor level), but not on its charges: in r²SCAN and DD-RSH-CAM it is stable at a charge of +4, +3, +2, +1 and 0; in HSE06 at +3, +2, +1 and 0. A level counts here however deep it is, and needn't dope the crystal. Further charges may be stable in each. Of the levels that can be compared, (+2/+1) differs most: r²SCAN, HSE06 and DD-RSH-CAM put it 72%, 85% and 91% of the way up their gaps, and differ by 19% of the gap. Levels that aren't settled in DD-RSH-CAM are left out of this comparison, and the functionals may differ more on those. These results aren't independent: each hybrid starts from r²SCAN's structures and spins and tries no other charge, and r²SCAN takes HSE06's band edges.", "The remaining notes are on the crystal's structure and ground state.", "Its cell's c ends 8% longer than in the measured structure from which it began, which is beyond the usual error."]}, "run_times": {"this_property": ["Our DFT code, r²SCAN single point, 2 runs (5 atoms): 3 s (150 k-points) and 5 s (588 k-points) on 4 vCPUs (AMD EPYC).", "Our DFT code, HSE06 single point with band energies (5 atoms, 180 k-points, bands at 2 k-points): 19 s on 16 vCPUs (AMD EPYC).", "Our DFT code, r²SCAN single point with band energies (5 atoms, 256 k-points, bands at 4 k-points): 7 s on 4 vCPUs (Intel Xeon).", "Our DFT code, r²SCAN DFPT Γ-point phonons, permittivity and Born charges with their ground state (5 atoms, 150 k-points, further k-points of its own for the field's response): 19 s on 4 vCPUs (Intel Xeon 6975P-C).", "pydefect, finite-size charge corrections, 41 runs: 1 to 4 s each on 4 vCPUs, summing to 1.7 min.", "Its runs, timed or not, include those on the perfect crystal, and the semilocal search for the defect's structures."]}}